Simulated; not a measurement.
{"material": "amorphous SiO₂/largely crystalline HfO₂ with an oxide layer of 75% Sc and 25% C", "family": "dipole layers between amorphous silica and largely crystalline hafnia", "design": {"dopant": "Sc", "codopant": "C", "share": 25}, "added_cations_1e14_per_cm2": {"C": 1.81, "Sc": 5.44}, "method": "Learned potentials made this structure. NEP89 quenched the two films, and PET-MAD relaxed them, and then, with every mass set to 25 u, melted the middle of the stack at 5000 K, held it at 3200 K for 4.5 ps, cooled it to 1400 K in 9 ps and then to 100 K, and relaxed it. r²SCAN at 500 eV (PAW, Γ point, dipole correction) then relaxed it for up to 12 steps, towards 0.12 eV/Å. Atoms tagged 0 stayed where the potentials put them, and those tagged 2 moved as one body. The undoped stacks' and crystalline oxides' values were calculated beforehand in the DFT code, with the same PAW files. A threshold shift is the vacuum step of a blank, which is the same stack with a layer of HfO₂, less this stack's. In trials with C alone, no chain of bonds joined the silica to the hafnia in 12 of 16 cells. The shift of such a cell is that of two separate faces with the oxide between them, and not of a bonded gate stack. About half of the carbon was free CO₂.", "check_against_measurements": "This method missed its check: for six elements, differences between mean shifts were 0.32 V off, where 0.25 was allowed and predicting no change gives 0.44. That supports a large change's direction, and not its size. The other quantities are unchecked. No measured shift was compared for C. Measured with Sc alone, in other stacks: −0.05 V for a whole film of its oxide, with fixed charge taken out (Adachi et al., ECS Transactions 11(4), 157, 2007).", "limits": "There is no silicon channel, gate metal or fixed charge, and the layer was put at the interface by hand. The potentials have no explicit long-range electrostatics. PET-MAD's energies favour large dipoles more than r²SCAN's do, so it probably exaggerates differences between layers. The slab's free faces can set its gap. The melt's height is fixed by an assumed volume for each oxide, which the added thickness mostly repeats.", "note": "This is one small glass. Its step scatters from glass to glass by 0.6 to 1.2 V, depending on the layer, so only the mean of many is a prediction. A state's shares are as the DFT code divides it among the atoms, and another division would give other shares.", "zero_of_the_shifts": "The blank only adds HfO₂ to HfO₂, which should shift nothing, yet its vacuum step lies 0.26 ± 0.05 V from that of the stack with no layer, for an unknown cause. So the zero of these shifts is unsure by about that much, and those from the blank were mostly more negative than the measured ones. This layer's mean shift is negative from the blank and positive from the stack with no layer, so the calculation doesn't show which way it moves a threshold.", "threshold_shift_of_all_cells_V": {"mean": -0.112, "standard_error": 0.085, "cells": 128, "mean_from_the_stack_with_no_layer": 0.152}, "r2SCAN": {"vacuum_step_hafnia_less_silica_eV": -0.61, "slab_gap_eV": 3.725, "highest_filled_state_shares": {"O": 0.95, "Si": 0.0, "Hf": 0.05, "Sc": 0.0, "C": 0.0}, "lowest_empty_state_shares": {"O": 0.26, "Si": 0.01, "Hf": 0.07, "Sc": 0.64, "C": 0.02}, "threshold_shift_V": -1.313, "largest_force_left_eV_per_angstrom": 0.921, "dopants": {"C": {"effective_coordination_number": 2.92, "oxygen_bond_angstrom": 1.28, "share_of_its_oxygens_on_Si": 0.0, "share_of_its_oxygens_on_Hf": 0.83}, "Sc": {"effective_coordination_number": 5.03, "oxygen_bond_angstrom": 2.101, "share_of_its_oxygens_on_Si": 0.32, "share_of_its_oxygens_on_Hf": 0.72}}, "Si_O_Si_bridges": 44, "oxygens_on_one_Si": 8, "O_O_bonds": 0}, "structure_from_the_learned_potentials": {"cell_angstrom": [10.5, 10.5, 29.0], "elements": "O O O O O Si O Si O O O O Si O Si O Si O Si O O O O Si O Si Si Si O Si O O O Si O Si Si O Si Si O O Si O O Si O Si O O O O O O O Si Si O O O O Si O O O O O O Si O O Si O O O O Hf O Hf Hf Hf Hf O O O O O O O Hf O O O O O O Hf O Hf Hf O O O O O O Hf O O O O Hf O Hf O O O Hf O Hf O O O O Hf O O O O O Hf Hf Hf O O Hf Hf O O Hf O Hf Hf Hf Sc O C Sc O O C Sc Sc O Sc Sc O O O O O O O O O", "tags": "111010001010100110011111111010010001111111010010001100111010000001000010112111222221212221211121221211112122112121212222221122122212111112112112111111111111111111111", "positions_angstrom": [[4.535, 1.753, 10.343], [2.516, 7.552, 9.781], [6.481, 5.772, 12.288], [7.817, 4.798, 8.0], [0.405, 4.183, 12.035], [1.522, 1.25, 6.249], [5.402, 3.393, 7.743], [4.64, 0.647, 6.38], [6.133, 0.277, 12.719], [2.52, 8.545, 5.429], [4.081, 4.257, 9.879], [1.077, 5.396, 6.73], [4.665, 0.388, 9.507], [9.558, 6.74, 7.961], [8.636, 4.002, 6.844], [9.564, 0.95, 9.337], [3.301, 7.227, 11.174], [3.071, 0.876, 6.135], [10.462, 2.067, 8.602], [4.892, 7.317, 10.826], [2.365, 8.36, 12.188], [7.406, 6.594, 9.827], [7.629, 3.403, 13.435], [10.061, 5.484, 11.586], [0.045, 1.511, 11.735], [0.709, 8.439, 11.894], [6.802, 9.949, 11.535], [1.106, 8.886, 6.146], [8.955, 5.648, 12.732], [4.436, 5.568, 5.748], [0.708, 10.421, 5.686], [0.658, 3.007, 9.702], [4.964, 9.688, 5.746], [10.241, 6.297, 6.542], [1.336, 2.779, 5.643], [10.281, 8.661, 14.866], [7.547, 5.062, 13.31], [8.32, 0.027, 11.376], [3.982, 3.077, 11.089], [9.779, 0.363, 10.843], [3.085, 6.015, 12.191], [9.52, 5.171, 10.094], [2.011, 4.146, 6.276], [0.247, 9.531, 10.797], [1.316, 8.785, 7.773], [4.153, 4.334, 8.228], [2.456, 2.725, 11.544], [5.995, 3.208, 6.218], [0.04, 7.7, 5.764], [4.352, 5.691, 7.368], [0.355, 6.895, 11.541], [8.055, 2.603, 19.428], [7.597, 3.036, 6.113], [9.241, 5.176, 5.874], [3.22, 10.077, 9.494], [0.889, 2.839, 11.278], [6.475, 6.969, 11.142], [9.753, 3.099, 7.585], [7.024, 8.347, 11.799], [5.626, 4.54, 5.354], [3.855, 8.33, 7.668], [4.02, 8.399, 6.038], [4.667, 7.1, 5.302], [5.421, 1.825, 5.614], [1.115, 1.322, 7.794], [5.892, 10.062, 10.173], [2.792, 3.655, 7.629], [5.012, 0.698, 7.964], [2.661, 8.774, 8.69], [3.067, 4.83, 5.234], [4.669, 3.305, 12.557], [8.626, 5.834, 8.929], [5.273, 2.926, 15.407], [5.62, 3.729, 18.645], [2.244, 2.082, 23.765], [1.985, 5.076, 14.497], [4.211, 10.045, 19.595], [7.265, 5.978, 18.023], [7.494, 8.48, 23.338], [2.242, 5.894, 22.243], [0.494, 8.481, 23.341], [0.494, 3.229, 23.34], [7.494, 7.007, 21.95], [0.117, 2.667, 15.591], [0.493, 9.731, 21.756], [5.779, 8.616, 19.937], [0.494, 1.758, 21.95], [5.745, 7.335, 23.764], [0.494, 4.481, 21.757], [1.16, 4.442, 16.15], [9.242, 9.774, 23.711], [3.787, 7.931, 15.412], [2.174, 5.795, 20.169], [7.766, 0.974, 17.942], [9.243, 2.082, 23.764], [4.032, 6.278, 18.105], [3.994, 8.48, 23.341], [7.493, 1.757, 21.95], [4.408, 2.758, 17.365], [5.743, 5.893, 22.242], [9.712, 4.976, 16.133], [2.849, 3.302, 16.111], [5.761, 5.837, 20.11], [5.912, 10.37, 15.493], [2.243, 7.333, 23.766], [4.189, 8.772, 17.972], [5.743, 0.644, 22.24], [9.244, 7.333, 23.765], [8.036, 3.131, 17.318], [1.334, 8.23, 19.159], [3.992, 4.479, 21.759], [0.653, 10.114, 19.45], [7.493, 9.73, 21.754], [5.754, 7.315, 18.404], [3.992, 9.73, 21.757], [5.807, 0.656, 20.077], [2.241, 9.775, 23.714], [2.243, 0.644, 22.241], [0.494, 7.008, 21.951], [9.244, 0.645, 22.239], [5.743, 2.084, 23.765], [5.743, 4.525, 23.716], [2.074, 9.634, 16.945], [9.712, 7.269, 17.903], [7.493, 3.229, 23.341], [3.994, 1.757, 21.951], [7.558, 5.31, 14.916], [3.993, 7.006, 21.954], [7.491, 4.48, 21.757], [2.24, 4.524, 23.717], [7.356, 4.638, 19.522], [9.244, 5.894, 22.241], [7.373, 9.967, 19.578], [9.261, 10.469, 20.065], [5.792, 7.212, 16.124], [4.068, 10.058, 16.223], [3.841, 4.87, 19.576], [9.243, 4.523, 23.714], [2.388, 0.33, 20.098], [1.134, 0.877, 16.194], [5.744, 9.775, 23.713], [0.326, 6.415, 19.247], [8.651, 3.358, 15.342], [3.994, 3.229, 23.341], [2.498, 6.866, 13.926], [8.748, 8.258, 15.299], [7.968, 2.214, 18.227], [7.782, 10.103, 16.109], [4.33, 0.819, 17.832], [10.248, 10.18, 15.477], [4.776, 7.01, 15.442], [6.304, 1.674, 14.057], [3.886, 3.927, 14.339], [3.045, 3.363, 18.677], [8.502, 6.58, 16.501], [2.358, 7.71, 17.401], [7.99, 1.441, 15.161], [4.504, 5.999, 14.709], [9.158, 5.584, 20.066], [2.938, 0.787, 15.227], [1.41, 5.777, 17.625], [1.023, 7.674, 15.269], [10.448, 8.836, 13.252], [7.234, 8.935, 17.83], [0.499, 0.973, 18.044]]}, "structure_after_r2SCAN": {"cell_angstrom": [10.5, 10.5, 29.0], "elements": "O O O O O Si O Si O O O O Si O Si O Si O Si O O O O Si O Si Si Si O Si O O O Si O Si Si O Si Si O O Si O O Si O Si O O O O O O O Si Si O O O O Si O O O O O O Si O O Si O O O O Hf O Hf Hf Hf Hf O O O O O O O Hf O O O O O O Hf O Hf Hf O O O O O O Hf O O O O Hf O Hf O O O Hf O Hf O O O O Hf O O O O O Hf Hf Hf O O Hf Hf O O Hf O Hf Hf Hf Sc O C Sc O O C Sc Sc O Sc Sc O O O O O O O O O", "tags": "111010001010100110011111111010010001111111010010001100111010000001000010112111222221212221211121221211112122112121212222221122122212111112112112111111111111111111111", "positions_angstrom": [[4.409, 1.736, 10.29], [2.507, 7.487, 9.696], [6.466, 5.873, 12.188], [7.817, 4.798, 8.0], [0.362, 4.204, 12.01], [1.522, 1.25, 6.249], [5.402, 3.393, 7.743], [4.64, 0.647, 6.38], [6.258, 0.502, 12.511], [2.52, 8.545, 5.429], [4.086, 4.28, 9.86], [1.077, 5.396, 6.73], [4.661, 0.376, 9.491], [9.558, 6.74, 7.961], [8.636, 4.002, 6.844], [9.54, 0.998, 9.341], [3.319, 7.176, 11.077], [3.071, 0.876, 6.135], [10.462, 2.067, 8.602], [4.889, 7.317, 10.682], [2.446, 8.362, 12.032], [7.455, 6.672, 9.785], [7.709, 3.625, 13.201], [10.112, 5.532, 11.479], [0.145, 1.478, 11.715], [0.811, 8.46, 11.667], [6.872, 10.015, 11.437], [1.106, 8.886, 6.146], [8.99, 5.887, 12.55], [4.436, 5.568, 5.748], [0.708, 10.421, 5.686], [0.729, 2.975, 9.7], [4.964, 9.688, 5.746], [10.241, 6.297, 6.542], [1.336, 2.779, 5.643], [10.322, 8.922, 14.572], [7.615, 5.258, 13.15], [8.452, -0.096, 11.313], [4.0, 3.091, 11.034], [9.879, 0.345, 10.793], [3.099, 5.974, 12.115], [9.532, 5.112, 10.034], [2.011, 4.146, 6.276], [0.402, 9.565, 10.555], [1.316, 8.785, 7.773], [4.153, 4.334, 8.228], [2.489, 2.888, 11.65], [5.995, 3.208, 6.218], [0.04, 7.7, 5.764], [4.352, 5.691, 7.368], [0.463, 6.903, 11.348], [8.038, 2.855, 19.058], [7.597, 3.036, 6.113], [9.241, 5.176, 5.874], [3.239, 10.039, 9.517], [0.919, 2.86, 11.287], [6.467, 7.052, 11.05], [9.753, 3.099, 7.585], [6.939, 8.417, 11.776], [5.626, 4.54, 5.354], [3.855, 8.33, 7.668], [4.02, 8.399, 6.038], [4.667, 7.1, 5.302], [5.421, 1.825, 5.614], [1.115, 1.322, 7.794], [5.959, 10.116, 10.079], [2.792, 3.655, 7.629], [5.012, 0.698, 7.964], [2.661, 8.774, 8.69], [3.067, 4.83, 5.234], [4.805, 3.332, 12.412], [8.626, 5.834, 8.929], [5.244, 3.282, 15.098], [5.462, 3.971, 18.293], [2.25, 2.404, 23.277], [2.067, 5.263, 14.599], [4.204, 10.338, 19.13], [7.294, 6.268, 17.581], [7.499, 8.802, 22.85], [2.248, 6.215, 21.754], [0.499, 8.803, 22.852], [0.499, 3.551, 22.852], [7.499, 7.329, 21.462], [0.153, 2.912, 15.138], [0.498, 10.053, 21.267], [5.794, 8.913, 19.506], [0.5, 2.08, 21.462], [5.75, 7.657, 23.276], [0.5, 4.803, 21.269], [1.294, 4.48, 16.24], [9.247, 10.096, 23.223], [3.807, 8.185, 15.014], [2.223, 6.101, 19.708], [7.75, 1.246, 17.546], [9.248, 2.404, 23.276], [4.076, 6.609, 17.641], [4.0, 8.802, 22.853], [7.498, 2.079, 21.462], [4.36, 3.005, 16.898], [5.748, 6.215, 21.754], [9.802, 5.038, 16.284], [2.699, 3.015, 15.586], [5.776, 6.148, 19.617], [5.951, 10.739, 15.156], [2.248, 7.655, 23.278], [4.232, 9.061, 17.529], [5.748, 0.966, 21.751], [9.249, 7.655, 23.277], [7.808, 3.433, 16.973], [1.45, 8.582, 18.82], [3.997, 4.801, 21.271], [0.715, 10.517, 18.845], [7.498, 10.052, 21.266], [5.818, 7.654, 17.955], [3.997, 10.052, 21.268], [5.8, 0.95, 19.593], [2.246, 10.097, 23.226], [2.248, 0.966, 21.752], [0.499, 7.33, 21.463], [9.249, 0.967, 21.751], [5.749, 2.406, 23.276], [5.748, 4.847, 23.228], [2.08, 10.02, 16.678], [9.728, 7.773, 17.644], [7.499, 3.551, 22.852], [3.999, 2.079, 21.463], [7.751, 5.527, 14.738], [3.998, 7.328, 21.466], [7.496, 4.802, 21.269], [2.246, 4.846, 23.229], [7.384, 4.922, 19.069], [9.249, 6.216, 21.753], [7.405, 10.27, 19.142], [9.316, 10.789, 19.541], [5.853, 7.572, 15.677], [4.118, 10.252, 15.769], [3.876, 5.237, 19.059], [9.248, 4.845, 23.225], [2.407, 0.716, 19.608], [1.282, 1.195, 15.643], [5.749, 10.097, 23.225], [0.355, 6.819, 18.919], [8.761, 3.58, 15.119], [3.999, 3.551, 22.853], [2.47, 6.987, 13.827], [8.814, 8.482, 14.999], [7.894, 2.484, 17.858], [7.831, 10.366, 15.727], [4.291, 1.106, 17.355], [10.3, 10.471, 15.059], [4.811, 7.268, 15.077], [6.334, 1.97, 13.787], [3.722, 4.049, 13.998], [2.866, 3.963, 17.86], [8.716, 6.809, 16.252], [2.356, 8.033, 17.053], [8.039, 1.711, 14.872], [4.526, 6.184, 14.48], [9.14, 5.881, 19.592], [2.945, 0.64, 14.526], [1.386, 6.231, 17.273], [1.05, 7.955, 15.043], [10.49, 8.929, 12.953], [7.25, 9.227, 17.406], [0.594, 1.469, 17.507]]}, "run_times": ["melt and quench of 2 cells with the learned potential PET-MAD, 64 runs (165 atoms): 2,082 to 5,912 s each on 4 vCPUs (AMD EPYC, Intel Xeon).", "r²SCAN relaxation, 128 runs (165 atoms): 123 to 1,053 s each on 16 vCPUs (AMD EPYC, Intel Xeon).", "HSE06 single point, 4 runs (165 atoms): 531 to 640 s each on 16 vCPUs (AMD EPYC, Intel Xeon)."]}